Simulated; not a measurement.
{"formula": "Sc2(SO4)3", "space_group": "R-3c", "property": "vacancy", "of": {"defect": "S vacancy", "charge": 0}, "method": {"name": "r²SCAN supercell, relaxed in a fixed cell", "program": "dft", "known_error": "In 25 pure metals the vacancy's energy was 0.3 eV from the measured one on average and up to 1.1 eV off, and five vacancies other than O's in compounds with a gap were 0.2 to 1.1 eV too low; no alloy or metallic compound was checked, and of magnetic compounds only two oxides, whose O vacancies were 0.3 and 0.9 eV too high."}, "notes": ["It is in a supercell of 136 atoms that repeats every 12.6 Å.", "In the compound the chemical potential of S is at most its element's, and wherever it is lower, the vacancy costs less by as much.", "Only the neutral defect was calculated, though in a crystal with a gap a charged one may cost less.", "The remaining notes are on the crystal's structure and ground state.", "The gap in r²SCAN is typically 20 to 30% too narrow, by our tests."], "caution": "Some of these results are doubtful; see the notes after them.", "values": {"formation_energy_with_its_atom_put_in_its_element_eV": 9.94, "element_as": "orthorhombic S₈ (space group Fddd)", "change_of_net_moment_muB": 0.0}, "structure": {"cell": {"a": 8.791, "c": 22.628}, "sites": [["Sc", "12c", 0, 0, 0.1438], ["S", "18e", 0.2865, 0, 0.25], ["O", "36f", 0.0284, 0.206, 0.9084], ["O", "36f", 0.0286, 0.2055, 0.1974]], "relaxed_in": "r²SCAN", "starting_structure": "a measured one from the Crystallography Open Database"}, "ground_state": {"method": "r²SCAN", "program": "dft", "energy_above_hull_meV_per_atom": 0, "magnetic_order": "none"}, "notes_on_the_results": {"notes": ["With no atom moved, it would take 19.63 eV in a run without spin, and perhaps far less with spin.", "Relaxing moves the nearest atoms: 4 O by 0.16 Å inwards on average. That counts only the distance from the site, and the whole move is up to 1.05 Å. The distances that shorten by 0.4 Å or more, to under 3.6 Å, are 2 O–O from 2.41 to 1.31 Å, 2 O–Sc from 3.87 to 3.20 Å, 2 O–Sc from 4.20 to 3.30 Å, 2 O–Sc from 3.97 to 3.52 Å, 2 O–S from 3.98 to 3.31 Å, 2 O–S from 4.11 to 3.59 Å and 5 more, which may include new bonds.", "The crystal's gap in r²SCAN is 5.06 eV, and the vacancy leaves 2.0 electrons in it, about 0.7 eV above the valence band, and 2.0 electrons in it, about 1.5 eV above the valence band, and 2.0 electrons in it, about 2.1 eV above the valence band, and 2.0 empty states in it, about 3.0 eV above the valence band. Further empty levels lie down to about 0.1 eV under the conduction band.", "The vacancy is set against the supercell relaxed without it, which lies 0.02 eV under the undistorted crystal. A learned potential (PET-OMat) gave DFT its first guess. It also pushed the atoms around this vacancy to look for other minima, and the lowest that it reached in that way led DFT to the form that counts. Such a search can miss a still lower one. From the undistorted crystal, DFT reached the same energy. Eight further starting structures for DFT had a new bond or two between the vacancy's anions, or one anion moved into the empty site. Those gave no clearly lower form. Also relaxed: the same site from a starting structure with bonded anions, 0.13 eV higher (its largest move is O's 1.07 Å, its shortest new contact is O–O at 1.28 Å and its highest filled level lies about 2.2 eV above the valence band); the same site from its first guess, 0.30 eV higher (its largest move is O's 0.84 Å, its shortest new contact is O–O at 1.29 Å and its highest filled level lies about 2.0 eV above the valence band); the same site from a starting structure with bonded anions, 0.88 eV higher (its largest move is O's 1.18 Å, its shortest new contact is O–O at 1.31 Å and its highest filled level lies about 2.8 eV above the valence band); the same site from a starting structure with an anion in the empty site, 1.14 eV higher."]}, "run_times": {"this_property": ["The learned potential PET-OMat, relaxations of a supercell with a vacancy (135 atoms, 1 defect position): 11 min on 16 vCPUs (AMD EPYC).", "r²SCAN relaxation in a fixed cell, 12 runs (4 k-points): from 63 s (135 atoms, 10 steps) to 2.5 min (135 atoms, 21 steps) on 16 vCPUs (AMD EPYC), summing to 21 min.", "r²SCAN single point, 26 runs: from 27 s (135 atoms, 4 k-points) to 2.6 min (135 atoms, 3×3×3 k-mesh) on 16 vCPUs (AMD EPYC), summing to 26 min.", "r²SCAN single point (34 atoms, 16 k-points): 12 s on 4 vCPUs (AMD EPYC).", "Together these used 15 vCPU-hours.", "Its runs, timed or not, include those on the perfect crystal, but not any shared ones behind its element's energy."]}}